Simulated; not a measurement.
{"step": "HCHO* → CH2* + O*", "covered_by": "PF3*, 3 in the cell, or 2.9 a nm²", "face": "Ir(111)", "about": "Part of a network of reactions for the thermal atomic layer deposition of Ir on itself. The slab was cut from the crystal at rev-vdW-DF2's lattice (a = 3.859 Å), and is 11.1 Å thick, with its lowest 67% of atoms held. In rev-vdW-DF2's tests of this slab with Cl, CO and an adatom, a finer k-mesh than the energies' moved an energy of adsorption by up to 0.02 eV (1.0%), a wider cell (where the site was the same) by 0.05 eV (2.3%), and more held layers by 0.06 eV (2.9%), where the percentages are of those energies' mean size.", "method": "Plane-wave PAW DFT in our DFT code. rev-vdW-DF2 made the structures and vibrations, from starts that learned potentials proposed, and r²SCAN+rVV10, optB88-vdW and RPBE are single points on those structures. optB88-vdW is close kin to rev-vdW-DF2, so their agreement shows little. RPBE has no dispersion, so it binds large fragments too weakly, to the slab and to each other. A star marks what is adsorbed. Energies are electronic, with no zero-point energy unless they say so. PET-MAD ran with D3 dispersion. The slab is Ir96, with its lowest 64 atoms held, in a cell of 1.03 nm² by 27.5 Å, with a dipole correction. Its k-mesh is 2×2 shifted for structures and 3×3 shifted for energies, which are extrapolated from a Gaussian smearing of 0.2 eV. Each energy had a search for lower electronic states. rev-vdW-DF2's also tested for a magnet, and the other methods have spin only where it found one. In a bond or a structure the slab's atoms are marked (s) and the layer's (l), and z is from the slab's highest atom under the layer alone. Atoms count as bonded within 1.22 times the sum of their covalent radii plus 0.1 Å, and hollows of different stacking aren't told apart. Wavenumbers are with the slab held still, so by the reduced mass the stretch of a bond to one of its atoms is too low, by up to about half where that atom is much the lighter. The layer is held still too, so the stretch of a heavy atom's bond to one of its light atoms can be several times too low. The layer's copies are spectators, and whatever the equation names is added to them. Every structure has that same count, which stay whole on the slab but are arranged anew, and its energy is taken against the layer alone, as its own search arranged it, which needn't be the lowest way. What is added can squeeze the spectators into the rest of a small cell, which can cost more than on a wide face at this coverage. Only a metal atom that is added, bare or in a complex, may bond to spectators, and not if one of its ligands is their like. Any other bond to one counts as another species, and so as another step. Whether such a layer would form, or last at a process's temperature, isn't tested here. Each reactant and product is at its lowest found, in a cell of its own with the whole layer.", "the_layer_alone_in_rev-vdW-DF2": {"copies_by_their_bonds": {"P to 1 Ir": 3}}, "search": "The learned potential PET-MAD began 18 scans and 40 guesses with the bonds half made, tried tops in 112 further arrangements of the spectators, and refined the lowest. DFT tried 3 of its lowest paths, and a lower one may exist. Moves between sites, of the spectators too, are taken to be faster than the step.", "known_errors": ["Against 15 barriers of small molecules on Ru, Rh, Ir and NiAl, derived from measurements (three are those of functionals that match molecular beams, one of them RPBE), the mean absolute error was 0.41 eV (46% of the mean size) in rev-vdW-DF2, 0.50 (55%) in r²SCAN+rVV10, 0.35 (39%) in optB88-vdW and 0.16 (18%) in RPBE. On average rev-vdW-DF2 put the 7 from the gas 0.56 eV (77%) too low, the 5 splittings on the surface 0.29 eV (31%) too low and the 3 recombinations 0.28 eV (22%) too high. In rev-vdW-DF2, 29 differences between them of over 0.2 eV (0.87 on average) were 58% off, and 86% had the right sign. So rev-vdW-DF2 missed our pass mark (0.2 eV and 25%, with differences under 50% off and 85% right in sign). RPBE met it. Trends between faces are barely tested. No measured case had a halogen, a precursor or a large ligand, or was on Mo or a silicide.", "That check is of clean faces. Among spectators only two values were checked, water's binding among O on Ru and CO's barrier to burning among O on Rh (with 0.44 of a layer, against the measured 0.5), and the mean absolute error was 0.18 eV (20% of the mean size) in rev-vdW-DF2, 0.33 (37%) in r²SCAN+rVV10, 0.18 (21%) in optB88-vdW and 0.27 (30%) in RPBE. These are too few for a pass.", "A lower arrangement may exist. A fragment that is no step's reactant has seldom had such a start.", "Of 161 random states and tops on covered faces, a search twice as long from another seed found one lower by over 0.1 eV for 29 (18%), by 1.12 eV at most, and only a higher one for 25. It found one for 1 of the 2 that had none.", "In 14 random cases with no spin in the narrower cells, VASP's r²SCAN+rVV10 gave the saddles' heights over their two ends within 0.008 eV of this program's on average (1.0% of their mean size), and 0.04 eV at worst."], "outcome": "The top is a saddle that was converged on DFT's forces, with a negative curvature along its mode. DFT relaxations from its two sides gave the structures before and after it. Those could stop at 0.05 eV/Å, so either may be a shelf and no true minimum.", "top_above_the_reactants_eV": {"covered": {"rev-vdW-DF2": 1.03, "r²SCAN+rVV10": 1.07, "optB88-vdW": 1.0, "RPBE": 1.09, "range": "0.09 eV, 9% of their mean size (0.07 eV without RPBE)"}, "clean": {"rev-vdW-DF2": 0.98, "r²SCAN+rVV10": 1.03, "optB88-vdW": 0.95, "RPBE": 0.98}}, "top_above_the_free_molecule_eV": {"covered": {"rev-vdW-DF2": -0.04, "r²SCAN+rVV10": -0.23, "optB88-vdW": -0.07, "RPBE": 0.85, "range": "1.08 eV, 363% of their mean size (0.19 eV without RPBE)", "signs": "differ, but only by RPBE's"}, "clean": {"rev-vdW-DF2": -0.09, "r²SCAN+rVV10": -0.3, "optB88-vdW": -0.08, "RPBE": 0.71}}, "top_above_the_products_eV": {"covered": {"rev-vdW-DF2": 1.14, "r²SCAN+rVV10": 1.22, "optB88-vdW": 1.09, "RPBE": 1.13, "range": "0.13 eV, 11% of their mean size (0.13 eV without RPBE)"}, "clean": {"rev-vdW-DF2": 1.15, "r²SCAN+rVV10": 1.25, "optB88-vdW": 1.1, "RPBE": 1.12}}, "reaction_energy_eV": {"covered": {"rev-vdW-DF2": -0.11, "r²SCAN+rVV10": -0.15, "optB88-vdW": -0.09, "RPBE": -0.04, "range": "0.11 eV, of values near zero (0.06 eV without RPBE)", "signs": "agree"}, "clean": {"rev-vdW-DF2": -0.17, "r²SCAN+rVV10": -0.21, "optB88-vdW": -0.15, "RPBE": -0.14}}, "rise_of_the_top_from_the_clean_face_eV": {"rev-vdW-DF2": 0.05, "r²SCAN+rVV10": 0.07, "optB88-vdW": 0.01, "RPBE": 0.14, "range": "0.13 eV, of values near zero (0.06 eV without RPBE)", "signs": "too near zero to tell"}, "rates": {"about": "By transition-state theory, at kT/h over the highest in free energy of the top and the two sides, with no tunnelling, diffusion or count of equivalent paths. Where two fragments meet, a constant is per site, and is to be multiplied by both coverages. The adsorbate's atoms vibrate harmonically on a rigid slab, with imaginary modes and those under 50 cm⁻¹ raised to that, which understates the entropy of what is loosely bound. They leave out the layer's own vibrations and the entropy of its arrangements.", "°C": [200, 300, 400], "forward": {"rev-vdW-DF2_zero_point_change_to_the_top_eV": -0.08, "rev-vdW-DF2_prefactor_over_the_top_at_300_°C_per_s": "1.1e+13", "log10_rate_constant_per_s": {"rev-vdW-DF2": [2.8, 4.7, 6.0], "r²SCAN+rVV10": [2.4, 4.3, 5.7], "optB88-vdW": [3.2, 5.0, 6.2], "RPBE": [2.2, 4.2, 5.5], "range": [1.0, 0.8, 0.7], "range_without_RPBE": [0.8, 0.7, 0.5]}}, "backward": {"rev-vdW-DF2_zero_point_change_to_the_top_eV": -0.01, "rev-vdW-DF2_prefactor_over_the_top_at_300_°C_per_s": "8.8e+12", "log10_rate_constant_per_s": {"rev-vdW-DF2": [0.9, 3.0, 4.5], "r²SCAN+rVV10": [0.0, 2.3, 3.9], "optB88-vdW": [1.5, 3.5, 4.9], "RPBE": [1.0, 3.1, 4.6], "range": [1.5, 1.2, 1.0], "range_without_RPBE": [1.5, 1.2, 1.0]}}, "from_the_gas": {"about": "Of an ideal gas that is trapped at every collision, and then either leaves or takes this step, on 15 sites a nm². It assumes a free way to where the path begins, which may be a ready hole in the layer, so the real chance may be orders of magnitude lower.", "collisions_per_site_and_s_at_10_Pa": [15000.0, 13000.0, 12000.0], "log10_chance_per_collision_if_the_way_in_is_free": {"rev-vdW-DF2": [-4.1, -4.1, -4.0], "r²SCAN+rVV10": [-2.2, -2.5, -2.6], "optB88-vdW": [-3.9, -3.9, -3.8], "RPBE": [-13.7, -12.0, -10.7], "range": [11.5, 9.5, 8.1], "range_without_RPBE": [1.9, 1.6, 1.4]}}}, "in_rev-vdW-DF2": {"apart": {"HCHO*": "C to 1 Ir; O to 2 Ir", "CH2*": "C to 2 Ir", "O*": "O to 3 Ir"}, "along_the_path": {"before": {"eV_against_the_top_on_the_structures_mesh": -0.98, "parting_C1–O4_Å": 1.42, "bonded": "C to 1 Ir; O to 2 Ir"}, "top": {"eV_against_the_top_on_the_structures_mesh": 0.0, "parting_C1–O4_Å": 2.16, "bonded": "C to 1 Ir; O to 2 Ir"}, "after": {"eV_against_the_top_on_the_structures_mesh": -0.59, "parting_C1–O4_Å": 3.23, "bonded": "C to 1 Ir; O to 3 Ir"}}, "at_the_top": {"bonds_to_the_slab_Å": {"C1–Ir(s)": [1.92], "O4–Ir(s)": [2.04, 2.06]}, "own_bonds_Å": {"C1–H2": 1.09, "C1–H3": 1.1}, "bader_charge_e": -0.66, "bader_charges_e": {"C1": -0.08, "H2": 0.09, "H3": 0.08, "O4": -0.75}, "work_function_eV": {"the_layer_alone": 5.55, "with_it": 5.36}, "wavenumbers_cm-1": "370i 191 197 299 491 527 650 760 949 1353 2989 3092", "to_the_nearest_spectators_Å": ["H2–F(l) 2.49", "H3–F(l) 2.93", "O4–P(l) 3.54"], "structure_Å": "C1 0.00 0.00 1.80; H2 0.92 -0.10 2.39; H3 -0.93 -0.10 2.38; O4 0.00 -2.10 1.32; Ir(s) 0.00 0.58 -0.03; Ir(s) -1.35 -1.81 -0.19; Ir(s) 1.35 -1.83 -0.20; F(l) 2.90 -1.50 2.96; F(l) -2.95 1.97 2.89; P(l) -2.74 -4.18 2.15"}}, "doubts": ["The barrier to getting through the layer from the gas has no estimate here, and may be what limits this step.", "Some of these results are doubtful; see the notes after them."], "notes_on_the_results": {"doubts": ["In rev-vdW-DF2 1 of 3 starts of HCHO* on the clean face didn't stay as they were. The lowest of those became HCO* + H*, 0.55 eV below the given state, which may be short-lived.", "In rev-vdW-DF2 1 of 5 starts of CH2* didn't stay as they were. The lowest of those became CH* + H*, 0.58 eV below the given state, which may be short-lived.", "In rev-vdW-DF2 1 of 2 starts of CH2* on the clean face didn't stay as they were. The lowest of those became CH* + H*, 0.62 eV below the given state, which may be short-lived."]}, "run_times": ["a search for a fragment's layers with the learned potential PET-MAD (128 atoms): 2,328 s on 16 vCPUs (AMD EPYC).", "anneals by molecular dynamics, and relaxations with a learned potential, and not DFT (108 atoms): 124 s on one shared H100.", "relaxations with a learned potential, and not DFT (108 atoms): 2 s on one shared H100.", "rev-vdW-DF2 relaxation of a slab in our DFT code, 5 runs (108 atoms): 72 to 207 s each on 16 vCPUs (AMD EPYC, Intel Xeon).", "rev-vdW-DF2 single point on a slab in our DFT code, with a search for lower electronic states, 3 runs (108 to 112 atoms): 36 to 459 s each on 16 vCPUs (AMD EPYC).", "a search for a fragment's poses with the learned potential PET-MAD (100 atoms): 155 s on 16 vCPUs (AMD EPYC).", "a search for a step's saddles with the learned potential PET-MAD, 2 runs (100 to 112 atoms): 662 to 1,676 s each on 16 vCPUs (AMD EPYC, Intel Xeon).", "a search for a fragment's poses among spectators with the learned potential PET-MAD (112 atoms): 968 s on 16 vCPUs (Intel Xeon).", "rev-vdW-DF2 search for a saddle and its ends in our DFT code, with the learned potential PET-MAD choosing the steps (112 atoms): 2,568 s on 16 vCPUs (Intel Xeon).", "r²SCAN+rVV10 single point on a slab in our DFT code, with a search for lower electronic states, 2 runs (108 to 112 atoms): 253 to 299 s each on 16 vCPUs (AMD EPYC).", "optB88-vdW single point on a slab in our DFT code, with a search for lower electronic states, 2 runs (108 to 112 atoms): 64 to 88 s each on 16 vCPUs (AMD EPYC).", "RPBE single point on a slab in our DFT code, with a search for lower electronic states, 2 runs (108 to 112 atoms): 71 to 227 s each on 16 vCPUs (AMD EPYC, Intel Xeon).", "rev-vdW-DF2 force constants of an adsorbate by finite differences in our DFT code (112 atoms): 1,345 s on 16 vCPUs (Intel Xeon)."]}